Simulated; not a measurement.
{"formula": "K3VO4", "space_group": "I-42m", "property": "electric field gradients and quadrupole couplings", "method": {"name": "r²SCAN", "program": "dft", "known_error": "In our tests on 74 crystals, 83 quadrupole couplings of various elements lay typically 10% from the measured ones, and within 25% four times in five, though small ones can be far off."}, "notes": ["The gradients are for atoms at rest. Vzz is the tensor's principal value of largest size. A coupling is the size of eQVzz/h, for the isotope's tabulated quadrupole moment Q (Stone, IAEA, INDC(NDS)-0833, 2021). A site's number counts its element's sites in the structure's order.", "The remaining notes are on the crystal's structure and ground state.", "In a chromate or an alkali metal's vanadate, the gap in r²SCAN can be too wide, as four were by 15 to 23% in our tests."], "caution": "The crystal's structure or ground state is in some doubt; see the notes after the results.", "structure": {"cell": {"a": 5.596, "c": 10.262}, "sites": [["K", "2a", 0, 0, 0], ["K", "4d", 0, 0.5, 0.25], ["V", "2b", 0, 0, 0.5], ["O", "8i", 0.1787, 0.1787, 0.4045]], "relaxed_in": "r²SCAN", "starting_structure": "a calculated one from the Materials Project"}, "values": {"sites": {"K1": {"Vzz_1e21_V_per_m2": 4.34, "asymmetry": 0.0, "isotope": "39K", "quadrupole_coupling_size_MHz": 6.32, "highest_NQR_line_MHz": 3.16}, "K2": {"Vzz_1e21_V_per_m2": -1.34, "asymmetry": 0.0, "isotope": "39K", "quadrupole_coupling_size_MHz": 1.96, "highest_NQR_line_MHz": 0.979}, "V": {"Vzz_1e21_V_per_m2": 0.88, "asymmetry": 0.0, "Vzz_axis": "along c", "isotope": "51V", "quadrupole_coupling_size_MHz": 1.1, "highest_NQR_line_MHz": 0.236}, "O": {"Vzz_1e21_V_per_m2": 1.74, "asymmetry": 0.59, "isotope": "17O", "quadrupole_coupling_size_MHz": 1.08, "highest_NQR_line_MHz": 0.306}}}, "ground_state": {"method": "r²SCAN", "program": "dft", "energy_above_hull_meV_per_atom": 71, "magnetic_order": "none"}, "notes_on_the_results": {"notes": ["By Löwdin's projections, V's d orbitals hold 3.32 electrons, and dxy + dx²−y² − (dxz + dyz)/2 − dz² is +0.01, with z along the axis of Vzz. These counts move charge from anions to cations, so they compare only between sites with like neighbours, and to about 0.03 electron. A positive imbalance makes Vzz more positive, but uneven p orbitals, which aren't counted, often outweigh it.", "The remaining notes are on the crystal's structure and ground state.", "The crystal's relaxation moved far from the starting structure.", "The crystal lies 71 meV per atom above another structure of this formula, one built by analogy with a form of K₃PO₄, in space group Pnma.", "Another structure of this formula, one from the Materials Project in space group P2_13, lies 55 meV per atom below the crystal."]}, "run_times": {"this_property": ["r²SCAN single point with electric field gradients (8 atoms, 245 k-points): 8 s on 4 vCPUs (AMD EPYC).", "r²SCAN single point (8 atoms, 245 k-points): 9 s on 4 vCPUs (AMD EPYC).", "Together these used 68 vCPU-seconds."]}}